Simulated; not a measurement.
{"formula": "La6FeCl11", "space_group": "C2/m", "property": "relaxed structure and formation energy", "method": {"name": "r²SCAN+rVV10", "program": "dft"}, "notes": ["A learned potential took the relaxation's first steps, and DFT finished it. No distortion of lower symmetry was looked for, except any that an order of spins or orbitals brings, so the crystal may be unstable against one.", "The hull is built from a list of measured and predicted phases of these elements, in the same method. Most of those were relaxed by a learned potential and then loosely by DFT, which in a few left the potential's cell as it was.", "In our tests the cohesive energies of 22 transition metals missed by 0.4 eV per atom on average, and a compound carries its elements' errors in proportion.", "A label such as La1 counts that element's sites, in the structure's order.", "Our list of phases has no other structure of this formula, so none was compared.", "Its gap is called direct or indirect in the zone of the magnetic cell, which is twice as large as the crystal's primitive cell and folds its bands.", "Without a U, the gap in r²SCAN+rVV10 of a compound with moments on an open d shell can be several times too narrow.", "r²SCAN+rVV10 can choose the wrong magnetic order, or give one to a crystal that really has none."], "values": {"formation_energy_eV_per_atom": -2.356, "energy_above_hull_meV_per_atom": 0, "cohesive_energy_eV_per_atom": 4.84, "band_gap_eV": 0.4, "gap_is_direct": true, "least_direct_gap_eV": 0.4, "density_g_per_cm3": 4.3, "volume_Å3_per_atom": 27.42, "magnetic_order": "antiferromagnetic", "kind_of_order_is_decided_in_this_method": true, "net_moment_μB_per_formula_unit": 0.0, "dimensions_of_bonding": 3, "is_polar": false, "nearest_neighbours_Å": {"La–Fe": 2.4, "La–Cl": 2.9}, "neighbours": {"La1": "1 Fe at 2.40 Å and 6 Cl at 2.90 to 3.15 Å", "La2": "7 Cl at 2.90 to 3.17 Å and 1 Fe at 3.09 Å", "Fe": "6 La (2 at 2.40 and 4 at 3.09 Å, the nearest two 180° apart) [octahedron, uneven bonds, angles 80 to 100°]", "Cl1": "6 La (2 at 2.92 and 4 at 3.08 Å)", "Cl2": "3 La (2 at 2.92 and 1 at 3.15 Å)", "Cl3": "4 La at 2.94 to 3.17 Å", "Cl4": "3 La at 2.90 Å"}, "shortest_distances_of_other_pairs_Å": {"La–La": 3.91}, "lowest_mixture_of_other_formulas": [{"formula": "LaCl3", "space_group": "P6_3/m", "share_of_atoms": 0.556, "formation_energy_eV_per_atom": -2.871, "structure_is_from": "the Materials Project"}, {"formula": "LaCl", "space_group": "P6_3/mmc", "share_of_atoms": 0.389, "formation_energy_eV_per_atom": -1.954, "structure_is_by_analogy": true}, {"formula": "Fe", "share_of_atoms": 0.056}], "energy_above_that_mixture_meV_per_atom": -1}, "structure": {"cell": {"a": 10.4, "b": 12.881, "c": 7.407, "beta": 95.76}, "sites": [["La", "4i", 0.1825, 0, 0.2252], ["La", "8j", 0.1418, 0.1541, 0.7685], ["Fe", "2a", 0, 0, 0], ["Cl", "2c", 0, 0, 0.5], ["Cl", "4i", 0.3118, 0, 0.6291], ["Cl", "8j", 0.1223, 0.2187, 0.3598], ["Cl", "8j", 0.1499, 0.3564, 0.9408]], "relaxed_in": "r²SCAN+rVV10", "before_relaxation": {"source": "a guess, made by putting other elements into another crystal's structure, and relaxing or resizing it with learned potentials", "space_group": "C2/m", "cell": {"a": 10.609, "b": 13.094, "c": 7.467, "beta": 95.76}, "sites": [["La", "4i", 0.1781, 0, 0.2244], ["La", "8j", 0.1374, 0.1567, 0.7695], ["Fe", "2a", 0, 0, 0], ["Cl", "2c", 0, 0, 0.5], ["Cl", "4i", 0.3021, 0, 0.6375], ["Cl", "8j", 0.1225, 0.2174, 0.3629], ["Cl", "8j", 0.1547, 0.3558, 0.9398]]}}, "notes_on_the_results": {"notes": ["Through its 6 Cl, La1 shares faces with 2 La, edges with 4 La, and corners with 3 La (La–Cl–La 85 to 180°). Through its 7 Cl, La2 shares faces with 2 La, edges with 5 La, and corners with 4 La. That count leaves out Fe.", "The formation energy is relative to double hcp La, ferromagnetic bcc Fe and Cl₂ molecules."], "on_the_method": {"known_error": "On compounds with a large volume per atom in our tests, it missed measured formation enthalpies by 0.06 eV per atom and volumes by 1.7% on average. Its competing phases and elements may have used any of our builds. Put on one zero, their energies agreed within 0.13 meV per atom in nine of ten, but about one magnetic run in fifty ended in another state."}}, "run_times": {"relaxation_and_ground_state": ["The learned potential PET-OMat, first guess at the structure, which DFT may not use (18 atoms): 8 s on 4 vCPUs (Intel Xeon).", "r²SCAN+rVV10 single point, 20 runs (spin-polarised): from 13 s (18 atoms, 48 k-points, light settings) to 1.7 min (72 atoms, 16 k-points, light settings) on 16 vCPUs, summing to 11 min.", "r²SCAN+rVV10 single point (18 atoms, 36 k-points, light settings): 22 s on 4 vCPUs (Intel Xeon).", "r²SCAN+rVV10 relaxation, 5 runs (spin-polarised): from 26 s (36 atoms, 24 k-points, 2 steps) to 72 s (18 atoms, 36 k-points, 8 steps) on 16 vCPUs, summing to 3.6 min.", "r²SCAN+rVV10 single point with band energies, 3 runs (36 atoms, 45 k-points, spin-polarised): from 63 s (bands at 11 k-points) to 4.8 min (bands at 74 k-points) on 16 vCPUs, summing to 7.8 min.", "Together these used 6.0 vCPU-hours."]}}